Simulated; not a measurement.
{"material": "amorphous Ti₈₅Bi₁₀W₅ oxide", "nominal_atomic_percent": {"Bi": 3.33, "O": 66.67, "Ti": 28.33, "W": 1.67}, "how_its_cells_were_made": "The learned potential PET-MAD-S 1.6 cooled 6 melts of about 100 atoms (starting temperature 2800 to 3400 K) at 61 to 75 K/ps, with its pressure corrected to DFT's, to 45% of their starting temperature, and then to 300 K in a few ps. VASP, in r²SCAN+rVV10 without spin, then relaxed each glass's atoms and volume at 0 K. Springs kept the hot anions from pairing. So fast a quench leaves more disorder than a real glass has, and the composition may really crystallise or unmix.", "cell": "Number 1 of 5. One cell's values scatter about the glass's.", "atoms_in_the_cell": {"Bi": 2, "O": 65, "Ti": 28, "W": 2}, "structure": {"method": "A learned potential's quench, last relaxed in r²SCAN+rVV10 by our DFT code.", "cubic_cell_side_angstrom": 10.477, "positions_angstrom": {"Bi": [[2.86, 9.47, 2.8], [3.89, 9.73, 9.83]], "O": [[3.12, 3.43, 6.47], [0.56, 5.01, 8.17], [1.4, 5.93, 1.95], [4.25, 7.54, 10.11], [8.54, 5.05, 7.22], [9.32, 9.76, 10.31], [4.59, 10.11, 1.42], [2.1, 8.62, 0.86], [6.88, 2.54, 9.43], [0.26, 9.44, 5.73], [1.26, 6.99, 9.86], [8.27, 2.69, 7.35], [2.67, 8.37, 4.87], [0.32, 6.08, 4.44], [9.18, 0.2, 7.66], [5.34, 4.41, 9.57], [9.9, 7.59, 1.03], [9.34, 5.22, 1.74], [4.07, 8.73, 7.63], [1.54, 1.1, 6.14], [8.2, 9.13, 4.95], [1.95, 0.49, 8.53], [4.37, 6.02, 7.21], [6.54, 0.53, 6.22], [7.26, 6.34, 0.9], [9.17, 1.26, 4.87], [7.52, 0.82, 0.56], [7.4, 6.55, 5.81], [6.87, 3.77, 1.64], [9.24, 7.03, 8.99], [1.84, 3.23, 0.61], [8.31, 4.26, 4.04], [0.63, 3.33, 3.23], [3.75, 5.2, 1.29], [3.16, 2.5, 9.07], [6.17, 1.24, 2.95], [9.85, 7.08, 6.51], [5.87, 3.93, 6.98], [3.09, 5.37, 9.54], [9.79, 2.11, 10.47], [3.56, 1.3, 3.71], [6.79, 8.89, 0.39], [6.7, 6.14, 8.58], [8.51, 6.77, 3.6], [5.51, 8.36, 5.67], [3.6, 7.43, 2.43], [0.61, 8.88, 8.46], [8.48, 4.37, 9.81], [1.92, 7.11, 6.8], [0.32, 8.39, 3.47], [6.14, 8.82, 3.13], [4.4, 2.65, 1.3], [4.17, 0.8, 6.93], [8.51, 9.97, 2.5], [7.25, 8.75, 7.88], [8.83, 2.22, 2.24], [6.02, 6.08, 3.3], [0.26, 0.5, 2.84], [3.93, 5.99, 4.9], [0.56, 2.38, 8.14], [0.97, 0.29, 0.39], [10.15, 3.89, 5.65], [3.3, 4.03, 3.33], [5.77, 10.42, 8.93], [5.38, 3.46, 4.46]], "Ti": [[0.6, 6.76, 8.1], [4.77, 6.11, 8.97], [7.05, 7.91, 4.45], [5.69, 9.66, 7.14], [0.45, 8.77, 10.34], [7.93, 2.8, 0.4], [7.05, 4.04, 8.37], [4.55, 4.43, 5.91], [1.85, 4.13, 2.24], [4.24, 5.86, 3.06], [6.45, 10.06, 1.92], [3.79, 7.58, 6.15], [9.6, 0.62, 1.32], [10.23, 6.72, 2.64], [1.09, 1.89, 9.92], [9.69, 9.94, 3.94], [7.46, 5.26, 2.46], [0.46, 10.37, 7.34], [8.79, 6.09, 0.13], [2.74, 6.72, 0.57], [7.5, 9.9, 9.68], [9.49, 2.82, 3.8], [9.07, 5.57, 5.3], [7.95, 7.02, 7.57], [0.88, 7.71, 5.3], [8.18, 1.14, 6.45], [9.96, 3.73, 7.41], [3.79, 3.75, 10.32]], "W": [[2.78, 1.78, 7.26], [4.78, 2.37, 3.09]]}}, "density": {"method": "The volume that VASP's r²SCAN+rVV10 gave after the learned potential's quench.", "known_error": "It was 4% from the measured density (root mean square) in 45 oxide glasses and dense films.", "g_per_cm3": 4.57}, "thermal_conductivity": {"method": "Calculated by the harmonic theory of Allen and Feldman, in r²SCAN+rVV10 without spin, by our plane-wave PAW DFT code. That relaxed the cell's atoms again at its volume, to 0.003 eV/Å, and found its force constants by perturbation theory, at 500 eV and Γ. They were interpolated to 4×4×4 wavevectors, with the long-ranged forces of the Born charges. A mode's diffusivity sums its couplings to the others by the heat flux, and we gave that sum's delta function a Gaussian's standard deviation of 1.2 meV, which is four spacings of the lower half of the modes. The modes have Bose–Einstein statistics, and the structure is frozen at every temperature. Anharmonicity, the long free paths of sound waves, any electrons' heat and a film's interfaces are left out.", "known_error": "It usually reads low, and it failed its check on films. For about 55 bulk oxide glasses at room temperature, it gave a median 0.8 of the measured value, and 0.65 to 1.1 for eight in ten. About a quarter of those were measured as diffusivities, which we multiplied by our own heat capacities. For 19 oxide and nitride films the median was 0.8 too, but that range was 0.5 to 1.6, and it predicted the changes between one laboratory's films no better than assuming none. In–Zn and In–Ga–Zn oxides read 0.45 to 0.75, and no oxide of Hf or Zr could be checked. Other temperatures are nearly unchecked, and the cold values can be much lower still, as Si₃N₄'s was at 100 K.", "cautions": ["Some of these results are doubtful; see the notes after them."], "at_300_k_w_per_m_k": 1.04, "along_x_y_and_z_at_300_k_w_per_m_k": [0.904, 1.08, 1.14], "by_temperature_w_per_m_k": {"100 K": 0.462, "150 K": 0.681, "200 K": 0.842, "250 K": 0.958, "300 K": 1.04, "400 K": 1.14, "500 K": 1.2, "600 K": 1.24}, "notes_on_the_results": {"cautions": ["In this cell, some interpolated modes away from Γ are imaginary, and are left out."]}}, "dielectric_response": {"method": "Perturbation theory in r²SCAN+rVV10 by our DFT code, on a shifted 2×2×2 mesh, with the ions' part from the harmonic modes at Γ. One soft mode can dominate that part in a cell.", "known_error": "These weren't themselves checked against measurements. In 356 oxide cells both constants were a median 2% above those of a method in VASP, whose static constant erred by about 25% against measured oxides. That one was 1.6 to 1.8 times too high for five of nine films with much La or Zr, and only 0.4 to 0.6 of the four highest measured constants, those of Nb₂O₅, SrTa₂O₆, LaLuO₃ and a bismuth borate.", "electronic_dielectric_constant": 5.43, "static_dielectric_constant": 26.0, "mean_born_charges_e": {"Bi": 4.77, "O": -2.59, "Ti": 5.23, "W": 6.17}}, "notes_on_the_results": {"remarks": ["One melt gave no relaxation. The relaxation stalled."]}, "run_times": ["r²SCAN+rVV10 relaxation, perturbation theory with a field and Allen–Feldman sums in our DFT code (97 atoms): 646 s on 16 vCPUs (AMD EPYC)."]}